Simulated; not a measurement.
{"formula": "K3PaTe4", "space_group": "Cmmm", "property": "band gap", "method": {"name": "HSE06, without phonons or spin–orbit coupling, but for the values that name the coupling", "program": "dft", "known_error": "In our three tests on gaps that end in an empty f level, HSE06 without spin–orbit coupling lay 0 to 1.1 eV above the measured optical gap."}, "notes": ["The change that spin–orbit coupling makes to the gap is from HSE06 made self-consistent with it.", "Coordinates of k are in the reciprocal axes of the conventional cell.", "The remaining notes are on the crystal's structure and ground state.", "Few compounds of Pa have been made, so a missing competing phase is likelier than usual."], "caution": "The crystal's structure or ground state is in some doubt; see the notes after the results.", "values": {"band_gap_eV": 1.58, "gap_type": "indirect", "valence_top_at": "zone-boundary point k = (0, 1, 0)", "conduction_bottom_at": "zone-boundary point k = (0.5, 0.5, 0.5)", "least_direct_gap_eV": 1.85, "least_direct_gap_at": "zone-boundary point k = (0, 1, 0)", "band_gap_with_spin_orbit_eV": 1.37, "least_direct_gap_with_spin_orbit_eV": 1.68}, "structure": {"cell": {"a": 9.838, "b": 13.463, "c": 4.628}, "sites": [["K", "2a", 0, 0, 0], ["K", "4f", 0.25, 0.25, 0.5], ["Pa", "2b", 0.5, 0, 0], ["Te", "4h", 0.2915, 0, 0.5], ["Te", "4i", 0, 0.2825, 0]], "relaxed_in": "r²SCAN+rVV10", "starting_structure": "a calculated one from the Alexandria database"}, "ground_state": {"method": "r²SCAN+rVV10", "program": "dft", "energy_above_hull_meV_per_atom": 32, "band_gap_eV": 0.88, "band_gap_with_spin_orbit_eV": 0.61, "magnetic_order": "none"}, "notes_on_the_results": {"notes": ["The remaining notes are on the crystal's structure and ground state.", "The crystal lies 32 meV per atom above another structure of this formula, one built by analogy with a form of Na₃PaTe₄, in space group P2/c."]}, "run_times": {"this_property": ["HSE06 single point with band energies, 2 runs (8 atoms): 38 s (12 k-points, bands at 1 k-point) and 3.1 min (54 k-points, bands at 7 k-points) on 16 vCPUs (Intel Xeon).", "HSE06+SOC single point with band energies (8 atoms, 12 k-points, bands at 1 k-point): 3.1 min on 16 vCPUs (Intel Xeon).", "Together these used 1.8 vCPU-hours."]}}